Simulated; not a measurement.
{"formula": "Sn3GeSe4", "space_group": "P2/c", "property": "plasma frequency and Fermi velocity", "method": {"name": "r²SCAN+rVV10", "program": "The DFT code and BoltzTraP2 26.3.1", "known_error": "In our tests on 28 metals, its plasma frequencies missed the measured ones by 13% in the median and were mostly too high, most of all in the magnets Fe and FeSn, at 1.7 and 2.6 times the measured."}, "caution": "Some of these results are doubtful; see the notes after them.", "structure": {"cell": {"a": 7.235, "b": 8.455, "c": 7.254, "beta": 109.52}, "sites": [["Sn", "2e", 0, 0.1268, 0.25], ["Sn", "2e", 0, 0.6426, 0.25], ["Sn", "2f", 0.5, 0.3636, 0.25], ["Ge", "2f", 0.5, 0.8483, 0.25], ["Se", "4g", 0.2521, 0.1301, 0.9918], ["Se", "4g", 0.2641, 0.3582, 0.5134]], "relaxed_in": "r²SCAN+rVV10", "starting_structure": "a calculated one from the Alexandria database"}, "values": {"plasma_frequency_eV": null, "rms_fermi_velocity_1e5_m_per_s": null, "resistivity_times_mean_free_path_1e-16_ohm_m2": null}, "ground_state": {"method": "r²SCAN+rVV10", "program": "dft", "energy_above_hull_meV_per_atom": 59, "magnetic_order": "none"}, "notes_on_the_results": {"notes": ["The sums over the Fermi surface are at 300 K, without spin–orbit coupling. The plasma frequency is Drude's, unscreened. All electrons are taken to have one mean free path λ, which isn't calculated. Correlations that make electrons heavier are left out. The figures below failed a check, so they are only a guide, and aren't given as values.", "The plasma frequency is 0.47 eV along [10−1], 0.35 along [101] and 0.31 along b, with a root mean square of 0.38. The root-mean-square velocity is 4.12 × 10⁵ m/s. On their own k-mesh, these sums have 0.009 states per eV and atom at the Fermi level.", "The resistivity times λ is 996 × 10⁻¹⁶ Ω m² along [10−1], 1800 along [101] and 2100 along b, with a harmonic mean of 1500. A product of over 999 isn't given as a value, since it is only rough, and the k-mesh's noise can make it far too low.", "With under 0.02 states per eV and atom at the Fermi level the sums are unsure, since the k-meshes may miss or misjudge such small pockets of carriers.", "A check of the slopes at some points suggests that the interpolation makes the plasma frequency about 5% too low.", "The remaining notes are on the crystal's structure and ground state.", "Another structure of this formula, one from OQMD in space group Pm, lies 45 meV per atom below the crystal.", "The ground state's bands, in r²SCAN+rVV10, touch or overlap only slightly, and that functional can close a real gap."]}, "run_times": {"this_property": ["r²SCAN+rVV10 single point with band energies, 29 runs (16 atoms, 120 k-points): from 20 s (bands at 150 k-points) to 5.0 min (bands at 1,529 k-points) on 16 vCPUs, summing to 58 min.", "BoltzTraP2, band interpolation and Boltzmann transport, 5 runs (16 atoms, 4 bands): from 2 s (63 irreducible k-points) to 46 s (2,916 irreducible k-points) on 4 vCPUs (AMD EPYC), summing to 57 s.", "BoltzTraP2, band interpolation and Boltzmann transport, 2 runs (16 atoms, 4 bands): 2.9 min (8,245 irreducible k-points) and 15 min (16,822 irreducible k-points) on 32 vCPUs.", "Together these used 25 vCPU-hours."]}}